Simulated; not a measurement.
{"formula": "MnIn5Br8", "space_group": "R3m", "property": "Bader charges", "method": {"name": "r²SCAN+U+rVV10 (U = 1.7 eV on Mn), with Bader's analysis of the density", "program": "our DFT code", "known_error": "In our tests on over 100 crystals, our DFT code's and VASP's mean charges of an element differed by 0.01 e in the median, and by about 0.3 e at most, in perchlorates, where our DFT code's match a calculation with all the electrons."}, "notes": ["Sites are numbered by element in the order of the structure's list, and are given only where an element's atoms differ by 0.05 e or more.", "A Bader charge is not an oxidation state: in a salt it's usually smaller, and in an alloy it also counts how the atoms share the space.", "Our own script averages the atoms' charges, and gives any maximum of the density on a bond between two like atoms of a non-metal or metalloid to those atoms.", "The remaining notes are on the crystal's structure and ground state.", "In our tests on five chlorides and bromides, the gap in r²SCAN with a U was up to 1.5 eV too narrow.", "r²SCAN+U+rVV10 can choose the wrong magnetic order, or give one to a crystal that really has none."], "caution": "The crystal's structure or ground state is in some doubt; see the notes after the results.", "structure": {"cell": {"a": 9.408, "c": 19.107}, "sites": [["Mn", "3a", 0, 0, 0], ["In", "3a", 0, 0, 0.2132], ["In", "3a", 0, 0, 0.6419], ["In", "9b", 0.1612, 0.8388, 0.4506], ["Br", "3a", 0, 0, 0.3552], ["Br", "3a", 0, 0, 0.8691], ["Br", "9b", 0.1733, 0.8267, 0.2197], ["Br", "9b", 0.1902, 0.8098, 0.7133]], "relaxed_in": "r²SCAN+U+rVV10 (U = 1.7 eV on Mn)", "starting_structure": "a calculated one from the Alexandria database"}, "values": {"mean_charges_e": {"Mn": 1.3, "In": 0.81, "Br": -0.67}, "charges_of_unlike_sites_e": {"In1": 1.07, "In2": 0.74, "In3": 0.74, "Br1": -0.64, "Br2": -0.7, "Br3": -0.63, "Br4": -0.7}, "mean_basin_volumes_Å3": {"Mn": 14.8, "In": 29.1, "Br": 40.1}}, "ground_state": {"method": "r²SCAN+U+rVV10", "program": "our DFT code", "energy_above_hull_meV_per_atom": 131, "magnetic_order": "ferromagnetic"}, "notes_on_the_results": {"notes": ["The remaining notes are on the crystal's structure and ground state.", "The crystal's relaxation moved far from the starting structure.", "The crystal's relaxation began in space group F-43m with 14 atoms in the primitive cell, and didn't keep that symmetry."]}, "run_times": {"this_property": ["Our DFT code, r²SCAN+U+rVV10 single point with Bader charges (14 atoms, 98 k-points, spin-polarised): 53 s on 16 vCPUs (Intel Xeon)."]}}